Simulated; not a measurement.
{"formula": "Zr2N", "space_group": "P-3m1", "property": "orbital make-up of the electronic states", "method": {"name": "r²SCAN, with Löwdin's projections of the states", "program": "our DFT code", "known_error": "In our tests on 61 crystals, our DFT code and VASP agreed within 0.05 eV on a centre and 1 point on a share nine times in ten, but another choice of orbitals often changes a share by 10 to 60% of itself, and typically moves a centre by 0.1 eV, or by 0.3 for an early metal's d and 0.7 for a metal's p."}, "notes": ["Our DFT code projects the states on free atoms' orbitals, made orthogonal by Löwdin's method, and our own script averages over energy, so counts and shares are approximate.", "A shell's centre is the mean energy of the middle 80% of its filled states, over all its element's atoms, and its marks are the means around their 10% and 90% points. Its count includes its share of the bonds, so a formally empty shell has one too.", "What a shell has below the lowest energy that is counted, as in the 2s bands of N, O and F, is left out, so its count can be short.", "Energies are from the Fermi level, and states are counted down to −12 eV. A shell may have gaps between its marks, so its centre is a mean and needn't be a level. Weight in a distant band can pull a mark far out, and the centre too.", "Densities of states are of both spins, and are converged to about 5%, except beside narrow peaks and in dips. Those at the Fermi level are averaged over about 0.1 eV, so beside a steep edge they take in its tail.", "The rest of the states lies in shells that aren't named, such as most elements' outer s, or in no orbital, as between the atoms. Most metals' empty p shells aren't projected on, so their neighbours' counts and shares take in part of that weight."], "caution": "The crystal's structure or ground state is in some doubt; see the notes after the results.", "values": {"filled_shells": {"Zr 4d": {"electrons_per_atom": 2.7, "centre_eV": -2.09, "lower_mark_eV": -5.3, "upper_mark_eV": -0.3}, "N 2p": {"electrons_per_atom": 4.1, "centre_eV": -4.96, "lower_mark_eV": -5.8, "upper_mark_eV": -3.7}}, "states_at_the_fermi_level_per_eV_per_atom": 0.63, "mean_states_per_eV_per_atom_in_ranges_from_the_fermi_level": {"−1.5 to 0 eV": 0.81, "−0.3 to 0 eV": 0.62, "0 to 0.3 eV": 0.68, "0 to 1.5 eV": 0.44}, "shares_at_the_fermi_level_percent": {"Zr 4d": 82, "N 2p": 6, "the rest": 12}, "states_at_the_fermi_level_per_eV_per_atom_of_its_element": {"Zr 4d": 0.78, "N 2p": 0.11}}, "structure": {"cell": {"a": 3.28, "c": 5.266}, "sites": [["Zr", "2d", "1/3", "2/3", 0.2412], ["N", "1a", 0, 0, 0]], "relaxed_in": "r²SCAN", "starting_structure": "a calculated one from the Alexandria database"}, "ground_state": {"method": "r²SCAN", "program": "our DFT code", "energy_above_hull_meV_per_atom": 38, "magnetic_order": "ferromagnetic", "kind_of_order_is_decided_in_this_method": false}, "notes_on_the_results": {"notes": ["Within 1.5 eV of the Fermi level the density of states, per eV and atom and averaged over about 0.1 eV, is highest (1.05) at −0.90 eV. It stays above half of that from −1.98 to +0.28 eV, which reaches beyond those 1.5 eV. Within 1.5 eV of the Fermi level it is lowest (0.23) at +0.60 eV.", "The remaining notes are on the crystal's structure and ground state.", "The crystal lies 38 meV per atom above another structure of this formula, one from the Materials Project in space group P4_2/mnm.", "The magnetic order is undecided, since a rougher run with opposed spins, which are slight within the atomic spheres, ended near or below parallel spins and wasn't followed up. DFT often gives a metal weak moments that the real one lacks, so this one's may not be real."]}, "run_times": {"this_property": ["Our DFT code, r²SCAN single point with density of states (3 atoms, 1,008 k-points, 6,877-point k-mesh for the density of states, spin-polarised): 61 s on 4 vCPUs (AMD EPYC)."]}}